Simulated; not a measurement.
{"formula": "NaBa2ReN4", "space_group": "P2_1/m", "property": "spin–orbit splittings at the band edges", "method": {"name": "r²SCAN with spin–orbit coupling", "program": "dft", "known_error": "In our tests on 11 semiconductors with no atom heavier than tellurium, r²SCAN's split-off energies were typically 5% under the measured ones (in Carrier and Wei, arXiv:cond-mat/0403409), while its gaps are usually too narrow, and its spin splittings have had only one test against measurement (Sakano et al., arXiv:1205.3005)."}, "notes": ["The bands, and so the gap, were made self-consistent with spin–orbit coupling, with no atom moved.", "The crystal has an inversion, which with time reversal keeps every level twofold, so no band's spins are split.", "Coordinates of k are in the reciprocal axes of the conventional cell.", "The remaining notes are on the crystal's structure and ground state.", "The gap in r²SCAN is typically 20 to 30% too narrow, by our tests."], "structure": {"cell": {"a": 6.477, "b": 6.118, "c": 7.565, "beta": 102.63}, "sites": [["Na", "2e", 0.2226, 0.25, 0.2982], ["Ba", "2e", 0.7514, 0.25, 0.4611], ["Ba", "2e", 0.7568, 0.25, 0.9625], ["Re", "2e", 0.2188, 0.25, 0.7865], ["N", "2e", 0.3554, 0.25, 0.0222], ["N", "2e", 0.4098, 0.25, 0.6399], ["N", "4f", 0.0464, 0.0131, 0.7404]], "relaxed_in": "r²SCAN", "starting_structure": "a guess, made by putting other elements into another crystal's structure, and relaxing or resizing it with learned potentials"}, "values": {"r²SCAN_gap_without_the_coupling_eV": 2.55, "r²SCAN_gap_with_the_coupling_eV": 2.55, "valence_top_at": "near k = (0.5, 0, −0.33)", "conduction_bottom_at": "Γ", "valence_spin_splitting_meV": 0, "valence_spin_splitting_coefficient_α_eV_Å": 0, "conduction_spin_splitting_meV": 0, "conduction_spin_splitting_coefficient_α_eV_Å": 0}, "ground_state": {"method": "r²SCAN", "program": "dft", "energy_above_hull_meV_per_atom": 0, "magnetic_order": "none"}, "notes_on_the_results": {"notes": ["Without the coupling, neither edge is a threefold level that lies clear of the other bands, so no split-off energy is given."]}, "run_times": {"this_property": ["r²SCAN+SOC single point with band energies (16 atoms, 36 k-points, with a search for the band edges over many further k-points): 26 s on 16 vCPUs (Intel Xeon)."]}}